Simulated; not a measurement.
{"formula": "Ba2Sr6RhAu", "space_group": "Fm-3m", "property": "relaxed structure and formation energy", "method": {"name": "r²SCAN", "program": "dft", "known_error": "On alloys and other crystals with few anions or none in our tests, it missed measured formation enthalpies by 0.05 eV per atom and volumes by 1.5% on average. Its competing phases and elements may have used any of our builds. Put on one zero, their energies agreed within 0.13 meV per atom in nine of ten, but about one magnetic run in fifty ended in another state."}, "notes": ["A learned potential took the relaxation's first steps, and DFT finished it. No distortion of lower symmetry was looked for, except any that an order of spins or orbitals brings, so the crystal may be unstable against one.", "The values with spin–orbit coupling rest on a further run, with no atom moved and the spins started along c. All the others leave it out.", "The hull is built from a list of measured and predicted phases of these elements, in the same method. Most of those were relaxed by a learned potential and then loosely by DFT, which in a few left the potential's cell as it was.", "In our tests the cohesive energies of 22 transition metals missed by 0.4 eV per atom on average, and a compound carries its elements' errors in proportion.", "The states at the Fermi level are averaged over about 0.1 eV.", "The formation energy is relative to bcc Ba, fcc Sr (ferromagnetic in r²SCAN, unlike the real metal; the moments lower that metal by about 8 meV per Sr atom), fcc Rh and fcc Au.", "Our list of phases has no other structure of this formula, so none was compared.", "r²SCAN can give a metal moments that are too large, or that the real one lacks, and can choose the wrong order."], "values": {"formation_energy_eV_per_atom": -0.256, "energy_above_hull_meV_per_atom": 29, "cohesive_energy_eV_per_atom": 2.63, "band_gap_eV": 0.0, "states_at_fermi_level_per_eV_per_atom": 0.57, "unenhanced_sommerfeld_coefficient_mJ_per_K2_per_mol_of_atoms": 1.34, "density_g_per_cm3": 3.92, "volume_Å3_per_atom": 46.57, "magnetic_order": "ferromagnetic", "kind_of_order_is_decided_in_this_method": true, "net_moment_μB_per_formula_unit": 0.7, "formation_energy_with_spin_orbit_eV_per_atom": -0.254, "band_gap_with_spin_orbit_eV": 0.0, "dimensions_of_bonding": 3, "is_polar": false, "nearest_neighbours_Å": {"Sr–Rh": 2.99, "Sr–Au": 3.17, "Ba–Sr": 4.35}, "neighbours": {"Ba": "12 Sr at 4.35 Å [cuboctahedron]", "Sr": "1 Rh at 2.99 Å, 1 Au at 3.17 Å (Rh–Sr–Au 180°), 4 Sr at 4.22 Å and 4 Ba at 4.35 Å", "Rh": "6 Sr at 2.99 Å [octahedron]", "Au": "6 Sr at 3.17 Å [octahedron]"}, "lowest_mixture_of_other_formulas": [{"formula": "Sr6Rh", "space_group": "Pnma", "share_of_atoms": 0.428, "formation_energy_eV_per_atom": -0.149, "structure_is_from": "Alexandria"}, {"formula": "Sr7Au3", "space_group": "P6_3mc", "share_of_atoms": 0.333, "formation_energy_eV_per_atom": -0.537, "structure_is_from": "the Materials Project"}, {"formula": "Ba6Rh", "space_group": "Pnma", "share_of_atoms": 0.156, "formation_energy_eV_per_atom": -0.163, "structure_is_from": "Alexandria"}, {"formula": "Ba4Rh", "space_group": "P3_121", "share_of_atoms": 0.083, "formation_energy_eV_per_atom": -0.199, "structure_is_by_analogy": true}], "energy_above_that_mixture_meV_per_atom": 29}, "structure": {"cell": {"a": 12.304}, "sites": [["Ba", "8c", 0.25, 0.25, 0.25], ["Sr", "24e", 0.2427, 0, 0], ["Rh", "4a", 0, 0, 0], ["Au", "4b", 0.5, 0.5, 0.5]], "relaxed_in": "r²SCAN", "before_relaxation": {"source": "a calculated one from the Alexandria database", "space_group": "Fm-3m", "cell": {"a": 12.309}, "sites": [["Ba", "8c", 0.25, 0.25, 0.25], ["Sr", "24e", 0.2427, 0, 0], ["Rh", "4a", 0, 0, 0], ["Au", "4b", 0.5, 0.5, 0.5]]}}, "notes_on_the_results": {"notes": ["Its states at the Fermi level have no value with spin–orbit coupling, since the ground state and the further runs with it and without it don't all have the same net moment, which may or may not be the coupling's doing."]}, "run_times": {"relaxation_and_ground_state": ["The learned potential PET-MAD, first guess at the structure, which DFT may not use (10 atoms): 18 s on 4 vCPUs (AMD EPYC).", "r²SCAN single point, 4 runs (10 atoms): from 9 s (4×4×4 k-mesh, light settings) to 26 s (4×4×4 k-mesh, spin-polarised, light settings) on 4 vCPUs (AMD EPYC), summing to 77 s.", "r²SCAN single point, 2 runs (20 atoms, 32 k-points, spin-polarised, light settings): 41 to 47 s each on 16 vCPUs (AMD EPYC).", "r²SCAN relaxation, 4 runs (10 atoms): from 8 s (5×5×5 k-mesh, 3 steps) to 18 s (5×5×5 k-mesh, spin-polarised, 5 steps) on 16 vCPUs (AMD EPYC), summing to 50 s.", "r²SCAN single point with band energies (10 atoms, 6×6×6 k-mesh, bands at 29 k-points, spin-polarised): 21 s on 16 vCPUs (AMD EPYC).", "r²SCAN single point with density of states (10 atoms, 4×4×4 k-mesh, 8×8×8 k-mesh for the density of states, spin-polarised): 20 s on 16 vCPUs (AMD EPYC).", "r²SCAN+SOC single point with density of states (10 atoms, 4×4×4 k-mesh, 8×8×8 k-mesh for the density of states): 75 s on 16 vCPUs (AMD EPYC).", "Together these used 74 vCPU-minutes."]}}